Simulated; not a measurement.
{"formula": "Th2CBr3", "space_group": "C2/m", "property": "Bader charges", "method": {"name": "r²SCAN+rVV10, with Bader's analysis of the density", "program": "our DFT code", "known_error": "In our tests on over 100 crystals, our DFT code's and VASP's mean charges of an element differed by 0.01 e in the median, and by about 0.3 e at most, in perchlorates, where our DFT code's match a calculation with all the electrons."}, "notes": ["Sites are numbered by element in the order of the structure's list, and are given only where an element's atoms differ by 0.05 e or more.", "A Bader charge is not an oxidation state: in a salt it's usually smaller, and in an alloy it also counts how the atoms share the space.", "Our own script averages the atoms' charges, and gives any maximum of the density on a bond between two like atoms of a non-metal or metalloid to those atoms.", "The values leave out spin–orbit coupling."], "caution": "The crystal's structure or ground state is in some doubt; see the notes after the results.", "structure": {"cell": {"a": 16.837, "b": 4.155, "c": 11.111, "beta": 119.08}, "sites": [["Th", "4i", 0.0826, 0, 0.4531], ["Th", "4i", 0.3692, 0, 0.2187], ["C", "4i", 0.0781, 0, 0.6635], ["Br", "4i", 0.1615, 0, 0.018], ["Br", "4i", 0.267, 0, 0.3821], ["Br", "4i", 0.4499, 0, 0.7743]], "relaxed_in": "r²SCAN+rVV10", "starting_structure": "a calculated one from the Alexandria database"}, "values": {"mean_charges_e": {"Th": 2.07, "C": -2.0, "Br": -0.71}, "charges_of_unlike_sites_e": {"Th1": 1.93, "Th2": 2.2}, "mean_basin_volumes_Å3": {"Th": 22.9, "C": 17.9, "Br": 35.1}}, "ground_state": {"method": "r²SCAN+rVV10", "program": "our DFT code", "energy_above_hull_meV_per_atom": 4, "magnetic_order": "none"}, "notes_on_the_results": {"notes": ["The remaining notes are on the crystal's structure and ground state.", "The crystal's strongest bonds, judged by their lengths, formed layers before its relaxation, and now form a three-dimensional network.", "In r²SCAN+rVV10, a gap as narrow as this crystal's is often half the real one, or less."]}, "run_times": {"this_property": ["Our DFT code, r²SCAN+rVV10 single point with Bader charges (12 atoms, 120 k-points): 14 s on 16 vCPUs (Intel Xeon)."]}}